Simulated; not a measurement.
{"formula": "Ti5IrPt4", "space_group": "P4/mmm", "property": "orbital make-up of the electronic states", "method": {"name": "r²SCAN, with Löwdin's projections of the states", "program": "our DFT code", "known_error": "In our tests on 61 crystals, our DFT code and VASP agreed within 0.05 eV on a centre and 1 point on a share nine times in ten, but another choice of orbitals often changes a share by 10 to 60% of itself, and typically moves a centre by 0.1 eV, or by 0.3 for an early metal's d and 0.7 for a metal's p."}, "notes": ["Our DFT code projects the states on free atoms' orbitals, made orthogonal by Löwdin's method, and our own script averages over energy, so counts and shares are approximate.", "A shell's centre is the mean energy of the middle 80% of its filled states, over all its element's atoms, and its marks are the means around their 10% and 90% points. Its count includes its share of the bonds, so a formally empty shell has one too.", "Energies are from the Fermi level, and states are counted down to −12 eV, or −17 for Ti 3d. A shell may have gaps between its marks, so its centre is a mean and needn't be a level. Weight in a distant band can pull a mark far out, and the centre too.", "Densities of states are of both spins, and are converged to about 5%, except beside narrow peaks and in dips. Those at the Fermi level are averaged over about 0.1 eV, so beside a steep edge they take in its tail.", "The rest of the states lies in shells that aren't named, such as most elements' outer s, or in no orbital, as between the atoms. Most metals' empty p shells aren't projected on, so their neighbours' counts and shares take in part of that weight.", "These states are calculated without spin–orbit coupling, which would split Ir 5d and Pt 5d.", "The remaining notes are on the crystal's structure and ground state.", "r²SCAN can give a metal moments that are too large, or that the real one lacks, and can choose the wrong order."], "caution": "The crystal's structure or ground state is in some doubt; see the notes after the results.", "values": {"filled_shells": {"Ti 3d": {"electrons_per_atom": 2.8, "centre_eV": -2.24, "lower_mark_eV": -5.4, "upper_mark_eV": -0.3}, "Ir 5d": {"electrons_per_atom": 7.9, "centre_eV": -3.46, "lower_mark_eV": -5.3, "upper_mark_eV": -1.5}, "Pt 5d": {"electrons_per_atom": 8.9, "centre_eV": -4.18, "lower_mark_eV": -5.8, "upper_mark_eV": -2.3}}, "states_at_the_fermi_level_per_eV_per_atom": 0.64, "mean_states_per_eV_per_atom_in_ranges_from_the_fermi_level": {"−1.5 to 0 eV": 0.73, "−0.3 to 0 eV": 0.71, "0 to 0.3 eV": 0.63, "0 to 1.5 eV": 0.97}, "shares_at_the_fermi_level_percent": {"Ti 3d": 70, "Pt 5d": 13, "Ir 5d": 4, "the rest": 12}, "states_at_the_fermi_level_per_eV_per_atom_of_its_element": {"Ti 3d": 0.9, "Ir 5d": 0.27, "Pt 5d": 0.21}}, "structure": {"cell": {"a": 2.835, "c": 19.022}, "sites": [["Ti", "1a", 0, 0, 0], ["Ti", "2g", 0, 0, 0.2026], ["Ti", "2g", 0, 0, 0.406], ["Ir", "1d", 0.5, 0.5, 0.5], ["Pt", "2h", 0.5, 0.5, 0.1017], ["Pt", "2h", 0.5, 0.5, 0.3039]], "relaxed_in": "r²SCAN", "starting_structure": "a calculated one from the Alexandria database"}, "ground_state": {"method": "r²SCAN", "program": "our DFT code", "energy_above_hull_meV_per_atom": 23, "magnetic_order": "antiferromagnetic", "kind_of_order_is_decided_in_this_method": false}, "notes_on_the_results": {"notes": ["Within 1.5 eV of the Fermi level the density of states, per eV and atom and averaged over about 0.1 eV, is highest (1.36) at the upper end of that range. Within 1.5 eV of the Fermi level it is lowest (0.55) at the lower end of that range.", "The remaining notes are on the crystal's structure and ground state.", "The magnetic order is undecided, since the lowest states are too close to rank with confidence."]}, "run_times": {"this_property": ["Our DFT code, r²SCAN single point with density of states (20 atoms, 432 k-points, 1,587-point k-mesh for the density of states, spin-polarised): 93 s on 16 vCPUs (AMD EPYC)."]}}